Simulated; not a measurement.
{"formula": "LiMgPO4", "space_group": "Pnma", "property": "relaxed structure and ground state", "method": {"name": "r²SCAN", "program": "dft", "in_general": "The crystal is relaxed with density functional theory in a plane-wave PAW code, using r²SCAN, a meta-GGA functional, with spin. DFT starts from a learned potential's guess (PET-MAD or PET-OMat) where that lies near the starting structure, and from the starting structure too where the guess goes far. A few collinear magnetic orders are tried wherever a moment survives, and the relaxation keeps the starting symmetry unless such an order lowers it. All this is at 0 K, for perfectly ordered crystals, without zero-point energy, spin–orbit coupling, a Hubbard U or long-range dispersion forces."}, "values": {"volume_Å3_per_atom": 9.96, "density_g_per_cm3": 3.01, "formation_energy_eV_per_atom": -2.772, "cohesive_energy_eV_per_atom": 5.35, "band_gap_eV": 6.48, "least_direct_gap_eV": 6.48, "magnetic_order": "none"}, "structure": {"cell": {"a": 10.118, "b": 5.891, "c": 4.679}, "sites": [["Li", "4a", 0, 0, 0], ["Mg", "4c", 0.2226, 0.25, 0.4821], ["P", "4c", 0.4057, 0.25, 0.9165], ["O", "4c", 0.0478, 0.25, 0.7012], ["O", "4c", 0.3996, 0.25, 0.242], ["O", "8d", 0.1658, 0.5432, 0.2791]], "relaxed_in": "r²SCAN", "starting_structure": "a measured one from the Crystallography Open Database", "before_relaxation": {"space_group": "Pnma", "cell": {"a": 10.147, "b": 5.909, "c": 4.692}, "sites": [["Li", "4a", 0, 0, 0], ["Mg", "4c", 0.2217, 0.25, 0.482], ["P", "4c", 0.4048, 0.25, 0.9169], ["O", "4c", 0.0463, 0.25, 0.6986], ["O", "4c", 0.3983, 0.25, 0.241], ["O", "8d", 0.1664, 0.5442, 0.2804]]}}, "measured": ["Measured at an unlisted temperature: a = 10.147 Å, b = 5.909 Å and c = 4.692 Å (Journal of Crystallographic and Spectroscopic Research 12, 99, 1982; COD 1530053). The relaxed volume is 0.9% smaller. In the measured cell, the relaxed fractional coordinates put every atom within 0.02 Å of its measured place."], "notes_on_the_results": {"notes": ["Relaxed LiMgPO₄: space group Pnma, 28 atoms in the primitive cell, 9.96 Å³ per atom, 3.01 g/cm³", "Neighbours: Li has 6 O (2 at 2.09, 2 at 2.14 and 2 at 2.16 Å) [LiO₆ octahedron, angles 72 to 108°]. Mg has 6 O at 2.04 to 2.17 Å [MgO₆ octahedron, angles 68 to 115°]. P has 4 O (1 at 1.52, 1 at 1.54 and 2 at 1.56 Å). O1 has 1 P at 1.54 Å, 1 Mg at 2.04 Å and 2 Li at 2.09 Å. O2 has 1 P at 1.52 Å, 1 Mg at 2.11 Å and 2 Li at 2.16 Å. O3 has 1 P at 1.56 Å, 2 Mg at 2.05 and 2.17 Å and 1 Li at 2.14 Å. The shortest Li–Li distance is 2.95 Å, Li–Mg 3.17 Å and Mg–Mg 3.80 Å.", "Formation energy: −2.772 eV per atom, from bcc Li (space group Im-3m), hcp Mg (space group P6_3/mmc), black P (space group Cmce; measured enthalpies usually start from red P or else from white P, which lies higher) and O₂ molecules.", "Magnetism: no moments survive from a start with parallel spins.", "Band gap (r²SCAN): 6.48 eV, direct, at Γ."]}, "run_times": {"this_calculation": ["The learned potential PET-MAD, first guess at the structure, which DFT may not use (28 atoms): 13 s on 4 vCPUs (AMD EPYC).", "r²SCAN single point (28 atoms, 36 k-points, spin-polarised): 53 s on 4 vCPUs (Intel Xeon).", "r²SCAN single point (28 atoms, 144 k-points): 9 s on 16 vCPUs (AMD EPYC).", "r²SCAN relaxation (28 atoms, 36 k-points, 5 steps): 7 s on 16 vCPUs (AMD EPYC).", "r²SCAN single point with band energies (28 atoms, 36 k-points, bands at 72 k-points): 15 s on 16 vCPUs (Intel Xeon).", "r²SCAN single point with band energies (28 atoms, 36 k-points, bands at 4 k-points): 6 s on 4 vCPUs (AMD EPYC).", "Together these used 13 vCPU-minutes."]}}